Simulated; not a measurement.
{"formula": "CaTe3O8", "space_group": "C2/c", "property": "point defect", "of": {"defect": "N on O's site", "site": ["O", "8f", 0.1047, 0.0917, 0.4078]}, "method": {"name": "r²SCAN supercell at one k-point, searched from several starting structures in PBEsol, corrected for its size, and set against HSE06's band edges", "program": "VASP 6.6.1, with our DFT code for the band edges and the permittivity, and pydefect 0.10.1 for the correction", "known_error": "Twenty-four acceptors' levels were 0.26 eV from measured ones on average, and mostly too deep; formation energies were 0.5 eV off for Schottky and Frenkel pairs, nearly all in halides, and a like calculation of neutral oxygen vacancies was 0.8 eV off."}, "notes": ["N₂ and O₂ are taken as no richer than at 1000 K and 1 bar, and all else is at 0 K.", "The remaining notes are on the crystal's structure and ground state.", "The gap in r²SCAN is typically 20 to 30% too narrow, by our tests."], "caution": "Some of these results are doubtful; see the notes after them.", "values": {"host_band_gap_eV": 3.7, "stable_charges": null, "transition_levels": [{"charges": "+3/+2", "above_valence_band_eV": 0.69, "below_conduction_band_eV": 3.01}, {"charges": "+2/+1", "above_valence_band_eV": null, "below_conduction_band_eV": null}, {"charges": "+1/0", "above_valence_band_eV": null, "below_conduction_band_eV": null}, {"charges": "0/-1", "above_valence_band_eV": 1.3, "below_conduction_band_eV": 2.39}], "formation_energy_with_fermi_level_at_valence_band_top_eV": {"+3": 1.82, "+2": 2.51, "+1": null, "0": 4.22, "-1": 5.53}, "formation_energy_with_fermi_level_in_mid_gap_eV": 3.68, "growth_for_these_energies": {"favours_the_defect": "most", "chemical_potentials_from_elements_at_0_K_eV": {"N": -1.03, "O": -1.23}, "in_equilibrium_with": ["N₂ gas at 1000 K and 1 bar", "solid TeO₂ from the Materials Project", "solid CaTe₂O₅ from the Materials Project"]}, "unpaired_electrons": {"+3": 0, "+2": 1, "+1": 0, "0": 1, "-1": 0}, "capture_of_a_carrier": {"charge_before": 0, "captures": "electron", "zero_phonon_line_eV": 2.39, "relaxation_energy_eV": 1.27, "mean_phonon_energy_meV": 48, "huang_rhys_factor": 26.2, "classical_barrier_to_nonradiative_capture_eV": 0.25, "emission_peak_if_radiative_eV": 1.12, "emission_width_at_300_K_eV": 0.68}}, "structure": {"cell": {"a": 12.58, "b": 5.693, "c": 10.031, "beta": 115.74}, "sites": [["Ca", "4e", 0, 0.4382, 0.25], ["Te", "4a", 0, 0, 0], ["Te", "8f", 0.2161, 0.0881, 0.858], ["O", "8f", 0.0804, 0.2181, 0.6619], ["O", "8f", 0.0989, 0.2415, 0.118], ["O", "8f", 0.1047, 0.0917, 0.4078], ["O", "8f", 0.1842, 0.3954, 0.9104]], "relaxed_in": "r²SCAN", "starting_structure": "a measured one from the Crystallography Open Database"}, "ground_state": {"method": "r²SCAN", "program": "our DFT code", "energy_above_hull_meV_per_atom": 0, "magnetic_order": "none"}, "notes_on_the_results": {"notes": ["Charges from +3 to −1 were calculated, in a supercell of 72 atoms whose images lie 10.0 Å apart. There, at one mean-value k-point, away from Γ, VASP relaxed 18 defect structures with PBEsol, and then, with r²SCAN, the best at each charge that the defect held. A relaxation stops, often at its first step in the second functional, once it is predicted to gain under 4 meV more in the first or 8 meV in the second, and that gain is counted. One that runs out of steps may have up to 50 meV left. The size correction (after Kumagai and Oba) uses a static permittivity of 12 to 32 by axis. Of three sites it is on the one that is lowest at a charge of −1, by 0.14 and 0.18 eV in PBEsol. Its other charges were started only there, and on another site its levels may differ. Of the four sites that O has, only three were calculated.", "Aligned by the mean electrostatic potential, HSE06's valence-band top lies 0.53 eV below r²SCAN's, and its conduction-band bottom 0.30 eV above r²SCAN's, whose gap is 2.87 eV with the supercell's settings. These values leave out spin–orbit coupling, which narrows the ground state's gap by 0.04 eV. Unless it is said below, a deep level stays put while those edges move, so its depth changes by that edge's shift.", "At a charge of −1, it has 2 Te at 1.90 to 1.94 Å, where O had 2 Te at 1.97 Å. At a charge of 0, with one unpaired electron and 76% of the atoms' spin on one N, it has 2 Te at 2.04 Å, where O had 2 Te at 1.97 Å. At a charge of +2, with one unpaired electron and 86% of the atoms' spin on one N and one O, it has 1 O at 1.22 Å, where O had 2 Te at 1.97 Å (of which 2 Te are now 2.23 to 4.43 Å away), and lies 2.2 Å off the site, and one O atom has moved 0.8 Å off its site. At a charge of +3, it has 1 O at 1.19 Å and 1 Te at 2.18 Å, where O had 2 Te at 1.97 Å (of which 1 Te is now 3.57 Å away), and lies 1.3 Å off the site, and one O atom has moved 0.9 Å off its site.", "At a charge of +1 it or the atoms near it can rearrange, but the best such structure that was found misses being stable by 0.74 eV where it comes nearest: it has 1 O at 1.63 Å and 2 Te at 2.00 to 2.14 Å, where O had 2 Te at 1.97 Å, and lies 0.4 Å off the site, and one O atom has moved 1.1 Å towards the defect's site.", "At a charge of 0 the defect can capture an electron from the conduction-band bottom, which frees 2.39 eV. The atoms then move, by 3.1 amu^½ Å in mass-weighted distance, and give 1.27 eV to phonons, so the emission peaks at 1.12 eV. Of that relaxation, 0.35 eV is the correction for the cell's size, mostly for the ions' polarisation beyond it. The motion and its forces are only those within the cell. By the forces that set off that motion, the phonons' mean energy is 48 meV, and so the Huang–Rhys factor is 26. That makes the band 0.58 eV wide at half its height in the cold, and 0.68 eV at 300 K. The two states' parabolas cross 0.25 eV up, which is the classical barrier to capture without light. Any error in HSE06's gap passes into these energies. Stiff modes rule the phonons' mean energy, so the Huang–Rhys factor is a lower bound. The electron is taken from its band's edge, though by this method it first traps itself in this crystal, by 0.63 eV, which would lower the zero-phonon line by as much. In our tests in GaN, this method's emission peaks were 0.15 to 0.9 eV too low.", "The closed shell at a charge of +1 came out unstable beside a stable open one, from whose structure it wasn't started. So a lower form or spin of it may have been missed, and its energy and levels aren't settled.", "These numbers aren't settled, and are only for information. The charges that came out stable are +3, +2, 0 and −1. With the Fermi level at the valence-band top, the formation energy came out at 4.10 eV at a charge of +1. Counted from the valence-band top, the runs put the level (+2/0) at 0.86 eV.", "At a charge of +2 it has moved so far that it is really an interstitial beside a vacancy. Only the nearest neighbours are listed, so longer bonds may be left out. HSE06 often makes so wide a gap too narrow, by a few tenths of an eV or, in the widest, by over 2 eV, so levels may lie further from one edge or both than is given, and one just inside the true gap may be missed. The edges' error also passes into the formation energies of charged states, and of those with a shallow or localised carrier.", "The remaining notes are on the crystal's structure and ground state.", "An estimate puts this formula's other structure higher. It rests on a stored DFT result in our DFT code's r²SCAN+rVV10, shifted by a fit to the scale of our DFT code's r²SCAN. Only the shift depends on a structure that a learned potential relaxed."]}, "run_times": {"this_property": ["Our DFT code, r²SCAN single point (24 atoms, 30 k-points): 16 s on 4 vCPUs (Intel Xeon).", "Our DFT code, HSE06 single point with band energies (24 atoms, 30 k-points, bands at 7 k-points): 4.0 min on 16 vCPUs (AMD EPYC).", "Our DFT code, r²SCAN single point with band energies (24 atoms, 60 k-points, bands at 4 k-points): 22 s on 4 vCPUs (AMD EPYC).", "Our DFT code, r²SCAN DFPT Γ-point phonons, permittivity and Born charges with their ground state (24 atoms, 30 k-points, further k-points of its own for the field's response): 2.4 min on 4 vCPUs (Intel Xeon 6975P-C).", "pydefect, finite-size charge corrections, 21 runs: 2 to 3 s each on 4 vCPUs, summing to 51 s.", "Its runs, timed or not, include those on the perfect crystal, and any on an element, but not those behind its hull of competing phases."]}}